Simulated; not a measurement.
{"formula": "Li3AgU3Se8", "space_group": "R-3m", "property": "Bader charges", "method": {"name": "r²SCAN, with Bader's analysis of the density", "program": "our DFT code", "known_error": "In our tests on over 100 crystals, our DFT code's and VASP's mean charges of an element differed by 0.01 e in the median, and by about 0.3 e at most, in perchlorates, where our DFT code's match a calculation with all the electrons."}, "notes": ["Sites are numbered by element in the order of the structure's list, and are given only where an element's atoms differ by 0.05 e or more.", "A Bader charge is not an oxidation state: in a salt it's usually smaller, and in an alloy it also counts how the atoms share the space.", "Our own script averages the atoms' charges, and gives any maximum of the density on a bond between two like atoms of a non-metal or metalloid to those atoms.", "The values leave out spin–orbit coupling.", "The remaining notes are on the crystal's structure and ground state.", "A partly filled 5f shell has several states in r²SCAN, and a calculation can end in one that is up to 0.1 eV per atom above the lowest, with another gap and another ranking of the magnetic orders.", "The ground state's moments on uranium are the spins alone, without the orbital moments that spin–orbit coupling brings. The real moments on uranium, and their order, may be quite different, or they may vanish.", "r²SCAN puts the filled 5f levels of uranium too high and the empty ones too low, so the real gap may be much wider than r²SCAN's.", "r²SCAN can choose the wrong magnetic order, or give one to a crystal that really has none."], "caution": "The crystal's structure or ground state is in some doubt; see the notes after the results.", "values": {"mean_charges_e": {"Li": 0.91, "Ag": 0.4, "U": 1.95, "Se": -1.12}, "charges_of_unlike_sites_e": {"Se1": -1.28, "Se2": -1.07}, "mean_basin_volumes_Å3": {"Li": 4.2, "Ag": 19.8, "U": 20.7, "Se": 34.6}}, "structure": {"cell": {"a": 8.133, "c": 19.415}, "sites": [["Li", "9d", 0.5, 0, 0.5], ["Ag", "3a", 0, 0, 0], ["U", "9e", 0.5, 0, 0], ["Se", "6c", 0, 0, 0.2458], ["Se", "18h", 0.162, 0.838, 0.5843]], "relaxed_in": "r²SCAN", "starting_structure": "a calculated one from the Alexandria database"}, "ground_state": {"method": "r²SCAN", "program": "our DFT code", "energy_above_hull_meV_per_atom": 44, "magnetic_order": "antiferromagnetic"}, "notes_on_the_results": {"notes": ["The remaining notes are on the crystal's structure and ground state.", "The ground state's band edges weren't searched for again with spin–orbit coupling, so its gap with that may be too wide."]}, "run_times": {"this_property": ["Our DFT code, r²SCAN single point with Bader charges (30 atoms, 64 k-points, spin-polarised): 4.6 min on 16 vCPUs (Intel Xeon)."]}}